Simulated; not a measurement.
{"formula": "K6Na3GaSb4", "space_group": "P6_3/mmc", "property": "point defect", "of": {"defect": "Sb vacancy", "site": ["Sb", "2a", 0, 0, 0]}, "method": {"name": "DD-RSH-CAM supercell at one k-point, with the atoms held where r²SCAN+rVV10 left them after a search in PBEsol, and corrected for its size", "program": "VASP 6.6.1, with our DFT code for the band gap and the permittivities, and pydefect 0.10.1 for the correction", "known_error": "Seven anion vacancies' levels were 0.2 eV from measured ones on average."}, "notes": ["Charges from +3 to −3 were calculated, in a supercell of 56 atoms whose images lie 10.1 Å apart. There, at one mean-value k-point, away from Γ, VASP relaxed 19 defect structures with PBEsol, and then, with r²SCAN+rVV10, the best at each charge that the defect held. A relaxation stops, often at its first step in the second functional, once it is predicted to gain under 4 meV more in the first or 8 meV in the second, and that gain is counted. One that runs out of steps may have up to 50 meV left. The size correction (after Kumagai and Oba) uses a static permittivity of 9.8 to 12.2 by axis. Of two sites it is on the one that is lowest at a charge of +3, by 0.17 eV in PBEsol. Its other charges were started only there, and on another site its levels may differ.", "VASP then ran DD-RSH-CAM on seven of the defect's structures and on the perfect cell, with the atoms held. Those are the states that were stable in r²SCAN or might become so, and the hybrid hasn't tested any other charge. The valence-band top is the perfect cell's highest level, moved by r²SCAN's step from its k-point to the true top, and the gap of 1.7 eV is DD-RSH-CAM's by our DFT code. These values leave out spin–orbit coupling, which narrows the ground state's gap by 0.07 eV. DD-RSH-CAM's share of exact exchange falls from 100% at short range to 15% at long range, which is the inverse of the crystal's electronic permittivity, and is half way between at 0.5 Å.", "The remaining notes are on the crystal's structure and ground state.", "Without spin–orbit coupling, a narrow gap in r²SCAN+rVV10 of a compound of Sb, Te, Hg or Tl can be too wide as well as too narrow."], "caution": "Some of these results are doubtful; see the notes after them.", "structure": {"cell": {"a": 10.103, "c": 10.422}, "sites": [["K", "12k", 0.208, 0.416, 0.5384], ["Na", "6h", 0.1153, 0.2306, 0.25], ["Ga", "2c", "1/3", "2/3", 0.25], ["Sb", "2a", 0, 0, 0], ["Sb", "6h", 0.482, 0.964, 0.25]], "relaxed_in": "r²SCAN+rVV10", "starting_structure": "a calculated one from the Materials Project"}, "values": {}, "ground_state": {"method": "r²SCAN+rVV10", "program": "our DFT code", "energy_above_hull_meV_per_atom": 0, "magnetic_order": "none"}, "notes_on_the_results": {"notes": ["Its levels in DD-RSH-CAM aren't settled, since not every run finished soundly.", "Counting from the valence-band top, the study from r²SCAN+rVV10's energies, in HSE06's gap of 1.4 eV, has (+3/+2) at 0.02 eV; (+2/+1) at 0.69 eV; (+1/0) shallow, about 0.03 eV from the conduction-band bottom by a hydrogen-like model. That puts (+3/+2) 1.36 eV and (+2/+1) 0.69 eV below HSE06's conduction-band bottom.", "These further numbers aren't settled. By DD-RSH-CAM's own states, at +3, +2, +1, 0, −1 and −3, (+3/+2) lies 0.35 eV above the valence-band top, and (+2/+1) lies 0.74 eV below the conduction-band bottom."]}, "run_times": {"this_property": ["Our DFT code, r²SCAN DFPT permittivity and Born charges with their ground state (28 atoms, 3×3×3 k-mesh, 4×4×4 k-mesh for the density and further k-points of its own for the field's response): 4.6 min on 16 vCPUs (Intel Xeon).", "Our DFT code, RPA@r²SCAN dielectric matrix at one q-point with its ground state (28 atoms, 1 k-point, 3,843 empty bands, 100 eV screening cutoff): 5.2 min on 16 vCPUs (Intel Xeon).", "Our DFT code, DD-RSH-CAM single point (28 atoms, 2×2×2 k-mesh): 64 s on 32 vCPUs (AMD EPYC).", "Our DFT code, DD-RSH-CAM's screened stand-in single point with band energies (28 atoms, 2×2×2 k-mesh, bands at 1 k-point): 2.2 min on 32 vCPUs (Intel Xeon).", "Our DFT code, r²SCAN single point (28 atoms, 3×3×3 k-mesh): 24 s on 4 vCPUs (AMD EPYC).", "Our DFT code, r²SCAN single point (28 atoms, 4×4×4 k-mesh): 7 s on 16 vCPUs (AMD EPYC).", "Our DFT code, r²SCAN single point with band energies, 3 runs (28 atoms, 3×3×3 k-mesh): from 12 s (bands at 6 k-points) to 18 s (bands at 18 k-points) on 16 vCPUs (AMD EPYC), summing to 45 s.", "Our DFT code, r²SCAN single point with band energies (28 atoms, 3×3×3 k-mesh, bands at 4 k-points): 36 s on 4 vCPUs (AMD EPYC).", "Our DFT code, HSE06 single point with band energies (28 atoms, 2×2×2 k-mesh, bands at 1 k-point): 2.2 min on 32 vCPUs (AMD EPYC).", "Our DFT code, r²SCAN DFPT Γ-point phonons, permittivity and Born charges with their ground state (28 atoms, 3×3×3 k-mesh, 4×4×4 k-mesh for the density and further k-points of its own for the field's response): 5.2 min on 16 vCPUs (AMD EPYC).", "pydefect, finite-size charge corrections, 28 runs: 2 to 3 s each on 4 vCPUs, summing to 65 s.", "Its runs, timed or not, include those on the perfect crystal, and the semilocal search for the defect's structures."]}}